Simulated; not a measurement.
{"series": "A molecule breaks one of a surface atom's bonds (the proton's relay: none; the surface: Si(100)-(2×1), with one I on each dimer atom; the site: 1; the bond: to *Si (a back bond); the atom's end groups: I; the atom's bonds to the solid: 3)", "what_changes": "the etchant", "about": "These values are gathered from the members' own records, and the series may have further members that aren't given here. A pair of members is compared in the methods that have both. The methods disagree on it if two put it in opposite orders, each by more than any stated margin, and it's otherwise too close to tell if one is within that margin. Signs are counted likewise. A percentage is null where the mean size is within the margin. Agreement between methods doesn't show that they're right.", "quantities": [{"quantity": "the barrier from the lowest earlier minimum on the surface to the saddle, in eV", "methods_and_checks": [{"for": ["HI"], "about": "Plane-wave PAW DFT on slabs in VASP 6.6.1, with no zero-point terms. A learned potential proposed the structures, r²SCAN+rVV10 converged them, and any other method is a single point on those. Where 17 saddles from the same search were set against experiments, mostly for small molecules on silicon and metals, r²SCAN+rVV10's energy from the gas was off by 0.38 eV on average (70% of their mean size), and too low in 16. Against seven measured activation energies of eliminations from silanes, halodisilanes and germanes in the gas, r²SCAN+rVV10 with zero-point terms was off by 0.18 eV on average (8%), and missed our mark on the changes between like reactions (0.28 eV off, or about 100% of their mean size). On those molecules ωB97M-V (7%) and CCSD(T) (5%) met our marks. The highest step of one atom's removal didn't predict the measured activation energies of eight whole etches of Si and SiO₂, and missed our mark. Three of those, all by halogens or their atoms, had a stage for which no path to a stable product was found, and the other five were off by 0.8 eV on average (about 80%). These checks, and any counts of repeated searches, are from calculations in our DFT code, another code. The quickest 26 of 28 steps that were searched afresh in both codes had the same sort of outcome, though in one a search found only a part of the path. Their r²SCAN+rVV10 barriers and other energies differed by a mean 0.018 eV (under 2%), and by at most 0.05 eV but for two reaction energies (0.13 and 0.28 eV), whose searches probably found different products. The other 2 weren't compared. RPBE has no dispersion term, so can put a state that dispersion binds, as it does a large adsorbed molecule, far too high. The methods' agreement is therefore also counted without it. A value “on a cluster” is a hybrid's on the slab, corrected to the named method on a cluster that is cut from it, and so isn't independent of that hybrid's."}, {"for": ["I₂"], "about": "Plane-wave PAW DFT on slabs in VASP 6.6.1, with no zero-point terms. A learned potential proposed the structures, r²SCAN+rVV10 converged them, and any other method is a single point on those. Where 17 saddles from the same search were set against experiments, mostly for small molecules on silicon and metals, r²SCAN+rVV10's energy from the gas was off by 0.38 eV on average (70% of their mean size), and too low in 16. Against seven measured activation energies of eliminations from silanes, halodisilanes and germanes in the gas, r²SCAN+rVV10 with zero-point terms was off by 0.18 eV on average (8%), and missed our mark on the changes between like reactions (0.28 eV off, or about 100% of their mean size). On those molecules ωB97M-V (7%) and CCSD(T) (5%) met our marks. The highest step of one atom's removal didn't predict the measured activation energies of eight whole etches of Si and SiO₂, and missed our mark. Three of those, all by halogens or their atoms, had a stage for which no path to a stable product was found, and the other five were off by 0.8 eV on average (about 80%). These checks, and any counts of repeated searches, are from calculations in our DFT code, another code. The quickest 26 of 28 steps that were searched afresh in both codes had the same sort of outcome, though in one a search found only a part of the path. Their r²SCAN+rVV10 barriers and other energies differed by a mean 0.018 eV (under 2%), and by at most 0.05 eV but for two reaction energies (0.13 and 0.28 eV), whose searches probably found different products. The other 2 weren't compared. RPBE has no dispersion term, so can put a state that dispersion binds, as it does a large adsorbed molecule, far too high. The methods' agreement is therefore also counted without it."}], "members": [{"member": "HI", "note": "Its own record lists a doubt. Its layer is crowded, and the value includes that strain or its relief.", "r²SCAN+rVV10": 3.03, "HSE06-D3(BJ)": 2.8, "rev-vdW-DF2": 2.62, "RPBE": 3.57, "ωB97M-V on a cluster": 3.04}, {"member": "I₂", "note": "Its own record lists a doubt. It counts from an adsorbed form off the path, in which the gas lies 5.9 Å from the nearest of the surface's reacting atoms, and 2.13 eV of it in r²SCAN+rVV10 is only the rise from there to the path's start. Its layer is crowded, and the value includes that strain or its relief. In its product one of the etchant's halogens bridges two atoms.", "r²SCAN+rVV10": 3.02, "HSE06-D3(BJ)": 2.53, "rev-vdW-DF2": 2.55, "RPBE": 3.99}], "agreement": {"margin": 0.03, "all methods but RPBE and ωB97M-V on a cluster": {"on_each_member's_sign": {"agree": 2, "disagree": 0}, "on_each_pair's_order": {"agree": 0, "disagree": 0, "too_close_to_tell": 1}}, "all methods": {"on_each_member's_sign": {"agree": 2, "disagree": 0}, "on_each_pair's_order": {"agree": 0, "disagree": 1}}, "HSE06-D3(BJ) against r²SCAN+rVV10": {"on_each_member's_sign": {"agree": 2, "disagree": 0}, "on_each_pair's_order": {"agree": 0, "disagree": 0, "too_close_to_tell": 1}, "mean_difference": -0.36, "mean_absolute_difference_as_percent_of_the_mean_size": 11.9, "mean_absolute_difference_in_changes_between_members_as_percent_of_their_mean_size": null}, "rev-vdW-DF2 against r²SCAN+rVV10": {"on_each_member's_sign": {"agree": 2, "disagree": 0}, "on_each_pair's_order": {"agree": 0, "disagree": 0, "too_close_to_tell": 1}, "mean_difference": -0.44, "mean_absolute_difference_as_percent_of_the_mean_size": 14.5, "mean_absolute_difference_in_changes_between_members_as_percent_of_their_mean_size": null}, "RPBE against r²SCAN+rVV10": {"on_each_member's_sign": {"agree": 2, "disagree": 0}, "on_each_pair's_order": {"agree": 0, "disagree": 0, "too_close_to_tell": 1}, "mean_difference": 0.755, "mean_absolute_difference_as_percent_of_the_mean_size": 25.0, "mean_absolute_difference_in_changes_between_members_as_percent_of_their_mean_size": null}}}, {"quantity": "the largest rise on the whole way from the reactants to the products, any desorption included, in eV", "methods_and_checks": [{"for": ["HI"], "about": "Plane-wave PAW DFT on slabs in VASP 6.6.1, with no zero-point terms. A learned potential proposed the structures, r²SCAN+rVV10 converged them, and any other method is a single point on those. Where 17 saddles from the same search were set against experiments, mostly for small molecules on silicon and metals, r²SCAN+rVV10's energy from the gas was off by 0.38 eV on average (70% of their mean size), and too low in 16. Against seven measured activation energies of eliminations from silanes, halodisilanes and germanes in the gas, r²SCAN+rVV10 with zero-point terms was off by 0.18 eV on average (8%), and missed our mark on the changes between like reactions (0.28 eV off, or about 100% of their mean size). On those molecules ωB97M-V (7%) and CCSD(T) (5%) met our marks. The highest step of one atom's removal didn't predict the measured activation energies of eight whole etches of Si and SiO₂, and missed our mark. Three of those, all by halogens or their atoms, had a stage for which no path to a stable product was found, and the other five were off by 0.8 eV on average (about 80%). These checks, and any counts of repeated searches, are from calculations in our DFT code, another code. The quickest 26 of 28 steps that were searched afresh in both codes had the same sort of outcome, though in one a search found only a part of the path. Their r²SCAN+rVV10 barriers and other energies differed by a mean 0.018 eV (under 2%), and by at most 0.05 eV but for two reaction energies (0.13 and 0.28 eV), whose searches probably found different products. The other 2 weren't compared. RPBE has no dispersion term, so can put a state that dispersion binds, as it does a large adsorbed molecule, far too high. The methods' agreement is therefore also counted without it. A value “on a cluster” is a hybrid's on the slab, corrected to the named method on a cluster that is cut from it, and so isn't independent of that hybrid's."}, {"for": ["I₂"], "about": "Plane-wave PAW DFT on slabs in VASP 6.6.1, with no zero-point terms. A learned potential proposed the structures, r²SCAN+rVV10 converged them, and any other method is a single point on those. Where 17 saddles from the same search were set against experiments, mostly for small molecules on silicon and metals, r²SCAN+rVV10's energy from the gas was off by 0.38 eV on average (70% of their mean size), and too low in 16. Against seven measured activation energies of eliminations from silanes, halodisilanes and germanes in the gas, r²SCAN+rVV10 with zero-point terms was off by 0.18 eV on average (8%), and missed our mark on the changes between like reactions (0.28 eV off, or about 100% of their mean size). On those molecules ωB97M-V (7%) and CCSD(T) (5%) met our marks. The highest step of one atom's removal didn't predict the measured activation energies of eight whole etches of Si and SiO₂, and missed our mark. Three of those, all by halogens or their atoms, had a stage for which no path to a stable product was found, and the other five were off by 0.8 eV on average (about 80%). These checks, and any counts of repeated searches, are from calculations in our DFT code, another code. The quickest 26 of 28 steps that were searched afresh in both codes had the same sort of outcome, though in one a search found only a part of the path. Their r²SCAN+rVV10 barriers and other energies differed by a mean 0.018 eV (under 2%), and by at most 0.05 eV but for two reaction energies (0.13 and 0.28 eV), whose searches probably found different products. The other 2 weren't compared. RPBE has no dispersion term, so can put a state that dispersion binds, as it does a large adsorbed molecule, far too high. The methods' agreement is therefore also counted without it."}], "members": [{"member": "HI", "note": "Its own record lists a doubt. Its layer is crowded, and the value includes that strain or its relief.", "r²SCAN+rVV10": 3.03, "HSE06-D3(BJ)": 2.8, "rev-vdW-DF2": 2.62, "RPBE": 3.6, "ωB97M-V on a cluster": 3.04}, {"member": "I₂", "note": "Its own record lists a doubt. It counts from an adsorbed form off the path, in which the gas lies 5.9 Å from the nearest of the surface's reacting atoms, and 2.13 eV of it in r²SCAN+rVV10 is only the rise from there to the path's start. Its layer is crowded, and the value includes that strain or its relief. In its product one of the etchant's halogens bridges two atoms.", "r²SCAN+rVV10": 3.02, "HSE06-D3(BJ)": 2.53, "rev-vdW-DF2": 2.55, "RPBE": 3.99}], "agreement": {"margin": 0.03, "all methods but RPBE and ωB97M-V on a cluster": {"on_each_member's_sign": {"agree": 2, "disagree": 0}, "on_each_pair's_order": {"agree": 0, "disagree": 0, "too_close_to_tell": 1}}, "all methods": {"on_each_member's_sign": {"agree": 2, "disagree": 0}, "on_each_pair's_order": {"agree": 0, "disagree": 1}}, "HSE06-D3(BJ) against r²SCAN+rVV10": {"on_each_member's_sign": {"agree": 2, "disagree": 0}, "on_each_pair's_order": {"agree": 0, "disagree": 0, "too_close_to_tell": 1}, "mean_difference": -0.36, "mean_absolute_difference_as_percent_of_the_mean_size": 11.9, "mean_absolute_difference_in_changes_between_members_as_percent_of_their_mean_size": null}, "rev-vdW-DF2 against r²SCAN+rVV10": {"on_each_member's_sign": {"agree": 2, "disagree": 0}, "on_each_pair's_order": {"agree": 0, "disagree": 0, "too_close_to_tell": 1}, "mean_difference": -0.44, "mean_absolute_difference_as_percent_of_the_mean_size": 14.5, "mean_absolute_difference_in_changes_between_members_as_percent_of_their_mean_size": null}, "RPBE against r²SCAN+rVV10": {"on_each_member's_sign": {"agree": 2, "disagree": 0}, "on_each_pair's_order": {"agree": 0, "disagree": 0, "too_close_to_tell": 1}, "mean_difference": 0.77, "mean_absolute_difference_as_percent_of_the_mean_size": 25.5, "mean_absolute_difference_in_changes_between_members_as_percent_of_their_mean_size": null}}}, {"quantity": "the saddle's energy from the gas, in eV", "methods_and_checks": [{"for": ["HI"], "about": "Plane-wave PAW DFT on slabs in VASP 6.6.1, with no zero-point terms. A learned potential proposed the structures, r²SCAN+rVV10 converged them, and any other method is a single point on those. Where 17 saddles from the same search were set against experiments, mostly for small molecules on silicon and metals, r²SCAN+rVV10's energy from the gas was off by 0.38 eV on average (70% of their mean size), and too low in 16. Against seven measured activation energies of eliminations from silanes, halodisilanes and germanes in the gas, r²SCAN+rVV10 with zero-point terms was off by 0.18 eV on average (8%), and missed our mark on the changes between like reactions (0.28 eV off, or about 100% of their mean size). On those molecules ωB97M-V (7%) and CCSD(T) (5%) met our marks. The highest step of one atom's removal didn't predict the measured activation energies of eight whole etches of Si and SiO₂, and missed our mark. Three of those, all by halogens or their atoms, had a stage for which no path to a stable product was found, and the other five were off by 0.8 eV on average (about 80%). These checks, and any counts of repeated searches, are from calculations in our DFT code, another code. The quickest 26 of 28 steps that were searched afresh in both codes had the same sort of outcome, though in one a search found only a part of the path. Their r²SCAN+rVV10 barriers and other energies differed by a mean 0.018 eV (under 2%), and by at most 0.05 eV but for two reaction energies (0.13 and 0.28 eV), whose searches probably found different products. The other 2 weren't compared. RPBE has no dispersion term, so can put a state that dispersion binds, as it does a large adsorbed molecule, far too high. The methods' agreement is therefore also counted without it. A value “on a cluster” is a hybrid's on the slab, corrected to the named method on a cluster that is cut from it, and so isn't independent of that hybrid's."}, {"for": ["I₂"], "about": "Plane-wave PAW DFT on slabs in VASP 6.6.1, with no zero-point terms. A learned potential proposed the structures, r²SCAN+rVV10 converged them, and any other method is a single point on those. Where 17 saddles from the same search were set against experiments, mostly for small molecules on silicon and metals, r²SCAN+rVV10's energy from the gas was off by 0.38 eV on average (70% of their mean size), and too low in 16. Against seven measured activation energies of eliminations from silanes, halodisilanes and germanes in the gas, r²SCAN+rVV10 with zero-point terms was off by 0.18 eV on average (8%), and missed our mark on the changes between like reactions (0.28 eV off, or about 100% of their mean size). On those molecules ωB97M-V (7%) and CCSD(T) (5%) met our marks. The highest step of one atom's removal didn't predict the measured activation energies of eight whole etches of Si and SiO₂, and missed our mark. Three of those, all by halogens or their atoms, had a stage for which no path to a stable product was found, and the other five were off by 0.8 eV on average (about 80%). These checks, and any counts of repeated searches, are from calculations in our DFT code, another code. The quickest 26 of 28 steps that were searched afresh in both codes had the same sort of outcome, though in one a search found only a part of the path. Their r²SCAN+rVV10 barriers and other energies differed by a mean 0.018 eV (under 2%), and by at most 0.05 eV but for two reaction energies (0.13 and 0.28 eV), whose searches probably found different products. The other 2 weren't compared. RPBE has no dispersion term, so can put a state that dispersion binds, as it does a large adsorbed molecule, far too high. The methods' agreement is therefore also counted without it."}], "members": [{"member": "HI", "note": "Its own record lists a doubt. Its layer is crowded, and the value includes that strain or its relief.", "r²SCAN+rVV10": 2.8, "HSE06-D3(BJ)": 2.5, "rev-vdW-DF2": 2.38, "RPBE": 3.6, "ωB97M-V on a cluster": 2.8}, {"member": "I₂", "note": "Its own record lists a doubt. Its layer is crowded, and the value includes that strain or its relief. In its product one of the etchant's halogens bridges two atoms.", "r²SCAN+rVV10": 2.65, "HSE06-D3(BJ)": 2.08, "rev-vdW-DF2": 2.14, "RPBE": 3.97}], "agreement": {"margin": 0.03, "all methods but RPBE and ωB97M-V on a cluster": {"on_each_member's_sign": {"agree": 2, "disagree": 0}, "on_each_pair's_order": {"agree": 1, "disagree": 0}}, "all methods": {"on_each_member's_sign": {"agree": 2, "disagree": 0}, "on_each_pair's_order": {"agree": 0, "disagree": 1}}, "HSE06-D3(BJ) against r²SCAN+rVV10": {"on_each_member's_sign": {"agree": 2, "disagree": 0}, "on_each_pair's_order": {"agree": 1, "disagree": 0}, "mean_difference": -0.435, "mean_absolute_difference_as_percent_of_the_mean_size": 16.0, "mean_absolute_difference_in_changes_between_members_as_percent_of_their_mean_size": 180.0}, "rev-vdW-DF2 against r²SCAN+rVV10": {"on_each_member's_sign": {"agree": 2, "disagree": 0}, "on_each_pair's_order": {"agree": 1, "disagree": 0}, "mean_difference": -0.465, "mean_absolute_difference_as_percent_of_the_mean_size": 17.1, "mean_absolute_difference_in_changes_between_members_as_percent_of_their_mean_size": 60.0}, "RPBE against r²SCAN+rVV10": {"on_each_member's_sign": {"agree": 2, "disagree": 0}, "on_each_pair's_order": {"agree": 0, "disagree": 1}, "mean_difference": 1.06, "mean_absolute_difference_as_percent_of_the_mean_size": 38.9, "mean_absolute_difference_in_changes_between_members_as_percent_of_their_mean_size": 346.7}}}, {"quantity": "the adsorption energy, in eV", "methods_and_checks": [{"for": ["HI"], "about": "Plane-wave PAW DFT on slabs in VASP 6.6.1, with no zero-point terms. A learned potential proposed the structures, r²SCAN+rVV10 converged them, and any other method is a single point on those. Where 17 saddles from the same search were set against experiments, mostly for small molecules on silicon and metals, r²SCAN+rVV10's energy from the gas was off by 0.38 eV on average (70% of their mean size), and too low in 16. Against seven measured activation energies of eliminations from silanes, halodisilanes and germanes in the gas, r²SCAN+rVV10 with zero-point terms was off by 0.18 eV on average (8%), and missed our mark on the changes between like reactions (0.28 eV off, or about 100% of their mean size). On those molecules ωB97M-V (7%) and CCSD(T) (5%) met our marks. The highest step of one atom's removal didn't predict the measured activation energies of eight whole etches of Si and SiO₂, and missed our mark. Three of those, all by halogens or their atoms, had a stage for which no path to a stable product was found, and the other five were off by 0.8 eV on average (about 80%). These checks, and any counts of repeated searches, are from calculations in our DFT code, another code. The quickest 26 of 28 steps that were searched afresh in both codes had the same sort of outcome, though in one a search found only a part of the path. Their r²SCAN+rVV10 barriers and other energies differed by a mean 0.018 eV (under 2%), and by at most 0.05 eV but for two reaction energies (0.13 and 0.28 eV), whose searches probably found different products. The other 2 weren't compared. RPBE has no dispersion term, so can put a state that dispersion binds, as it does a large adsorbed molecule, far too high. The methods' agreement is therefore also counted without it. A value “on a cluster” is a hybrid's on the slab, corrected to the named method on a cluster that is cut from it, and so isn't independent of that hybrid's."}, {"for": ["I₂"], "about": "Plane-wave PAW DFT on slabs in VASP 6.6.1, with no zero-point terms. A learned potential proposed the structures, r²SCAN+rVV10 converged them, and any other method is a single point on those. Where 17 saddles from the same search were set against experiments, mostly for small molecules on silicon and metals, r²SCAN+rVV10's energy from the gas was off by 0.38 eV on average (70% of their mean size), and too low in 16. Against seven measured activation energies of eliminations from silanes, halodisilanes and germanes in the gas, r²SCAN+rVV10 with zero-point terms was off by 0.18 eV on average (8%), and missed our mark on the changes between like reactions (0.28 eV off, or about 100% of their mean size). On those molecules ωB97M-V (7%) and CCSD(T) (5%) met our marks. The highest step of one atom's removal didn't predict the measured activation energies of eight whole etches of Si and SiO₂, and missed our mark. Three of those, all by halogens or their atoms, had a stage for which no path to a stable product was found, and the other five were off by 0.8 eV on average (about 80%). These checks, and any counts of repeated searches, are from calculations in our DFT code, another code. The quickest 26 of 28 steps that were searched afresh in both codes had the same sort of outcome, though in one a search found only a part of the path. Their r²SCAN+rVV10 barriers and other energies differed by a mean 0.018 eV (under 2%), and by at most 0.05 eV but for two reaction energies (0.13 and 0.28 eV), whose searches probably found different products. The other 2 weren't compared. RPBE has no dispersion term, so can put a state that dispersion binds, as it does a large adsorbed molecule, far too high. The methods' agreement is therefore also counted without it."}], "members": [{"member": "HI", "note": "Its own record lists a doubt. Its layer is crowded, and the value includes that strain or its relief.", "r²SCAN+rVV10": -0.23, "HSE06-D3(BJ)": -0.3, "rev-vdW-DF2": -0.24, "RPBE": 0.03, "ωB97M-V on a cluster": -0.24}, {"member": "I₂", "note": "Its own record lists a doubt. Its layer is crowded, and the value includes that strain or its relief. In its product one of the etchant's halogens bridges two atoms.", "r²SCAN+rVV10": -0.36, "HSE06-D3(BJ)": -0.45, "rev-vdW-DF2": -0.4, "RPBE": -0.02}], "agreement": {"margin": 0.03, "all methods but RPBE and ωB97M-V on a cluster": {"on_each_member's_sign": {"agree": 2, "disagree": 0}, "on_each_pair's_order": {"agree": 1, "disagree": 0}}, "all methods": {"on_each_member's_sign": {"agree": 0, "disagree": 0, "too_close_to_tell": 2}, "on_each_pair's_order": {"agree": 1, "disagree": 0}}, "HSE06-D3(BJ) against r²SCAN+rVV10": {"on_each_member's_sign": {"agree": 2, "disagree": 0}, "on_each_pair's_order": {"agree": 1, "disagree": 0}, "mean_difference": -0.08, "mean_absolute_difference_as_percent_of_the_mean_size": 27.1, "mean_absolute_difference_in_changes_between_members_as_percent_of_their_mean_size": 15.4}, "rev-vdW-DF2 against r²SCAN+rVV10": {"on_each_member's_sign": {"agree": 2, "disagree": 0}, "on_each_pair's_order": {"agree": 1, "disagree": 0}, "mean_difference": -0.025, "mean_absolute_difference_as_percent_of_the_mean_size": 8.5, "mean_absolute_difference_in_changes_between_members_as_percent_of_their_mean_size": 23.1}, "RPBE against r²SCAN+rVV10": {"on_each_member's_sign": {"agree": 0, "disagree": 0, "too_close_to_tell": 2}, "on_each_pair's_order": {"agree": 1, "disagree": 0}, "mean_difference": 0.3, "mean_absolute_difference_as_percent_of_the_mean_size": 101.7, "mean_absolute_difference_in_changes_between_members_as_percent_of_their_mean_size": 61.5}}}, {"quantity": "the reaction energy, in eV", "methods_and_checks": [{"for": ["HI"], "about": "Plane-wave PAW DFT on slabs in VASP 6.6.1, with no zero-point terms. A learned potential proposed the structures, r²SCAN+rVV10 converged them, and any other method is a single point on those. Where 17 saddles from the same search were set against experiments, mostly for small molecules on silicon and metals, r²SCAN+rVV10's energy from the gas was off by 0.38 eV on average (70% of their mean size), and too low in 16. Against seven measured activation energies of eliminations from silanes, halodisilanes and germanes in the gas, r²SCAN+rVV10 with zero-point terms was off by 0.18 eV on average (8%), and missed our mark on the changes between like reactions (0.28 eV off, or about 100% of their mean size). On those molecules ωB97M-V (7%) and CCSD(T) (5%) met our marks. The highest step of one atom's removal didn't predict the measured activation energies of eight whole etches of Si and SiO₂, and missed our mark. Three of those, all by halogens or their atoms, had a stage for which no path to a stable product was found, and the other five were off by 0.8 eV on average (about 80%). These checks, and any counts of repeated searches, are from calculations in our DFT code, another code. The quickest 26 of 28 steps that were searched afresh in both codes had the same sort of outcome, though in one a search found only a part of the path. Their r²SCAN+rVV10 barriers and other energies differed by a mean 0.018 eV (under 2%), and by at most 0.05 eV but for two reaction energies (0.13 and 0.28 eV), whose searches probably found different products. The other 2 weren't compared. RPBE has no dispersion term, so can put a state that dispersion binds, as it does a large adsorbed molecule, far too high. The methods' agreement is therefore also counted without it. A value “on a cluster” is a hybrid's on the slab, corrected to the named method on a cluster that is cut from it, and so isn't independent of that hybrid's."}, {"for": ["I₂"], "about": "Plane-wave PAW DFT on slabs in VASP 6.6.1, with no zero-point terms. A learned potential proposed the structures, r²SCAN+rVV10 converged them, and any other method is a single point on those. Where 17 saddles from the same search were set against experiments, mostly for small molecules on silicon and metals, r²SCAN+rVV10's energy from the gas was off by 0.38 eV on average (70% of their mean size), and too low in 16. Against seven measured activation energies of eliminations from silanes, halodisilanes and germanes in the gas, r²SCAN+rVV10 with zero-point terms was off by 0.18 eV on average (8%), and missed our mark on the changes between like reactions (0.28 eV off, or about 100% of their mean size). On those molecules ωB97M-V (7%) and CCSD(T) (5%) met our marks. The highest step of one atom's removal didn't predict the measured activation energies of eight whole etches of Si and SiO₂, and missed our mark. Three of those, all by halogens or their atoms, had a stage for which no path to a stable product was found, and the other five were off by 0.8 eV on average (about 80%). These checks, and any counts of repeated searches, are from calculations in our DFT code, another code. The quickest 26 of 28 steps that were searched afresh in both codes had the same sort of outcome, though in one a search found only a part of the path. Their r²SCAN+rVV10 barriers and other energies differed by a mean 0.018 eV (under 2%), and by at most 0.05 eV but for two reaction energies (0.13 and 0.28 eV), whose searches probably found different products. The other 2 weren't compared. RPBE has no dispersion term, so can put a state that dispersion binds, as it does a large adsorbed molecule, far too high. The methods' agreement is therefore also counted without it."}], "members": [{"member": "HI", "note": "Its own record lists a doubt. Its layer is crowded, and the value includes that strain or its relief.", "r²SCAN+rVV10": 1.43, "HSE06-D3(BJ)": 1.08, "rev-vdW-DF2": 1.14, "RPBE": 2.35, "ωB97M-V on a cluster": 1.08}, {"member": "I₂", "note": "Its own record lists a doubt. Its layer is crowded, and the value includes that strain or its relief. In its product one of the etchant's halogens bridges two atoms.", "r²SCAN+rVV10": 2.63, "HSE06-D3(BJ)": 1.98, "rev-vdW-DF2": 2.11, "RPBE": 3.97}], "agreement": {"margin": 0.03, "all methods but RPBE and ωB97M-V on a cluster": {"on_each_member's_sign": {"agree": 2, "disagree": 0}, "on_each_pair's_order": {"agree": 1, "disagree": 0}}, "all methods": {"on_each_member's_sign": {"agree": 2, "disagree": 0}, "on_each_pair's_order": {"agree": 1, "disagree": 0}}, "HSE06-D3(BJ) against r²SCAN+rVV10": {"on_each_member's_sign": {"agree": 2, "disagree": 0}, "on_each_pair's_order": {"agree": 1, "disagree": 0}, "mean_difference": -0.5, "mean_absolute_difference_as_percent_of_the_mean_size": 24.6, "mean_absolute_difference_in_changes_between_members_as_percent_of_their_mean_size": 25.0}, "rev-vdW-DF2 against r²SCAN+rVV10": {"on_each_member's_sign": {"agree": 2, "disagree": 0}, "on_each_pair's_order": {"agree": 1, "disagree": 0}, "mean_difference": -0.405, "mean_absolute_difference_as_percent_of_the_mean_size": 20.0, "mean_absolute_difference_in_changes_between_members_as_percent_of_their_mean_size": 19.2}, "RPBE against r²SCAN+rVV10": {"on_each_member's_sign": {"agree": 2, "disagree": 0}, "on_each_pair's_order": {"agree": 1, "disagree": 0}, "mean_difference": 1.13, "mean_absolute_difference_as_percent_of_the_mean_size": 55.7, "mean_absolute_difference_in_changes_between_members_as_percent_of_their_mean_size": 35.0}}}]}